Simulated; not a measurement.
{"formula": "Sc2Mg2CuAu2Zn", "space_group": "P-4m2", "property": "surface energy and work function", "of": {"face": "(0 0 1)", "terminations": ["half a plane of AuZn, with ScMg at 1.67 Å beneath it as cut", "half a plane of AuZn, with ScMg at 1.67 Å beneath it as cut"]}, "method": {"name": "r²SCAN on a slab", "program": "dft", "known_error": "In our r²SCAN tests, work functions were 0.2 eV too low on average and up to 0.7 (37 faces of 16 crystals), and five elements' mean surface energies within 21% of measurement; compounds' are untested."}, "notes": ["The surface stress is rough: in our test on one face of a metal, it went from 0.8 to 1.9 N/m with the mesh and the thickness.", "The cut leaves half of one plane on each side, and a face that ends in a whole plane can have very different values.", "The cut breaks 14.0 Au–Zn (3.27 to 3.29 Å), 9.4 Mg–Au (2.85 Å), 9.4 Mg–Zn (2.85 Å), 9.4 Sc–Au (2.85 Å), 9.4 Sc–Mg (3.34 Å), 9.4 Sc–Zn (2.85 Å) and 4.7 Cu–Au (3.29 Å) bonds per nm², for the two new faces together.", "The slab's two sides end in the same planes, but their atoms may lie differently, so its energy and stress are their means, and any pair of numbers has one for each.", "The slab is bare and stoichiometric. A learned potential (PET-OMat) chose its cut and starting positions, from which r²SCAN relaxed it, with its middle held. A reconstruction may have been missed, and no other thickness was tried.", "The values leave out spin–orbit coupling."], "values": {"mean_surface_energy_J_per_m2": 1.45, "work_function_eV": [4.06, 3.98], "mean_tensile_surface_stress_averaged_over_directions_N_per_m": 0.9, "outer_atoms_move_out_from_slab_middle_A": [{"Au": -0.17, "Zn": 0.1}, {"Au": -0.21, "Zn": 0.21}]}, "structure": {"cell": {"a": 4.621, "c": 6.576}, "sites": [["Sc", "2g", 0, 0.5, 0.245], ["Mg", "2g", 0, 0.5, 0.7536], ["Cu", "1a", 0, 0, 0], ["Au", "1b", 0.5, 0.5, 0], ["Au", "1d", 0, 0, 0.5], ["Zn", "1c", 0.5, 0.5, 0.5]], "relaxed_in": "r²SCAN", "starting_structure": "a calculated one from the Open Quantum Materials Database", "slab": {"atoms": 32, "thickness_A": 13.2, "surface_cell": {"a": 4.62, "b": 9.24, "gamma": 90.0}}}, "ground_state": {"method": "r²SCAN", "program": "dft", "energy_above_hull_meV_per_atom": 17, "magnetic_order": "none"}, "notes_on_the_results": {"notes": ["Another cut of this face gives 1.43 J/m², as the mean of its two sides.", "Another cut of this face gives 1.49 J/m²."]}, "run_times": {"this_property": ["The learned potential PET-OMat, first guess at the structure, which DFT may not use (8 atoms): 9 s on 4 vCPUs (AMD EPYC).", "The learned potential PET-OMat, screening and relaxations of candidate slabs, 4 runs (at most 112 atoms): from 21 s (1 face) to 4.4 min (13 faces) on 16 vCPUs, summing to 5.8 min.", "r²SCAN relaxation in a fixed cell, 6 runs (cell with vacuum): from 31 s (16 atoms, 64 k-points, 4 steps) to 2.1 min (48 atoms, 20 k-points, 5 steps) on 16 vCPUs, summing to 7.2 min.", "r²SCAN single point, 9 runs: from 17 s (16 atoms, 810 k-points) to 2.0 min (48 atoms, 42 k-points, cell with vacuum) on 16 vCPUs, summing to 7.7 min.", "r²SCAN single point, 3 runs (8 atoms): from 34 s (1,440 k-points) to 83 s (1,512 k-points) on 4 vCPUs (AMD EPYC), summing to 2.9 min.", "Together these used 5.7 vCPU-hours.", "These runs were for 6 cuts of its faces together."]}}